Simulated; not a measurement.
{"formula": "Fe4NiPt3", "space_group": "C2/m", "property": "relaxed structure and formation energy", "method": {"name": "r²SCAN", "program": "our DFT code", "known_error": "On magnetic metals in our tests, it missed measured formation enthalpies by 0.08 eV per atom and volumes by 2% on average. Its competing phases and elements may have used any of our builds. Put on one zero, their energies agreed within 0.13 meV per atom in nine of ten, but about one magnetic run in fifty ended in another state."}, "notes": ["A learned potential took the relaxation's first steps, and DFT finished it. No distortion of lower symmetry was looked for, except any that an order of spins or orbitals brings, so the crystal may be unstable against one.", "The values with spin–orbit coupling rest on a further run, with no atom moved and the spins started along c. All the others leave it out. In our tests on six compounds, our DFT code and VASP differed by 0.01 eV per atom on average in the coupling's effect on the formation energy.", "The hull is built from a list of measured and predicted phases of these elements, in the same method. Most of those were relaxed by a learned potential and then loosely by DFT, which in a few left the potential's cell as it was.", "In our tests the cohesive energies of 22 transition metals missed by 0.4 eV per atom on average, and a compound carries its elements' errors in proportion.", "The states at the Fermi level are averaged over about 0.1 eV.", "A label such as Fe1 counts that element's sites, in the structure's order.", "The formation energy is relative to ferromagnetic bcc Fe, ferromagnetic fcc Ni and fcc Pt.", "Our list of phases has no other structure of this formula, so none was compared.", "r²SCAN puts the magnetic metals Cr, Fe and Co too low in energy beside many of their compounds, so one that has been made can seem unstable, most of all where that element is among its competing phases. In our tests, the formation energies of CoSb, Co₂P, Zr₂Co, HfCo₂, FeGe, FeSi and Cr₃Si lay about 0.1 to 0.2 eV per atom above measured ones, but those of Pt's alloys with Cr or Fe (CrPt₃, FePt, FePt₃ and Fe₃Pt) lay about as far below.", "r²SCAN can give a metal moments that are too large, or that the real one lacks, and can choose the wrong order."], "values": {"formation_energy_eV_per_atom": -0.285, "energy_above_hull_meV_per_atom": 8, "cohesive_energy_eV_per_atom": 5.33, "band_gap_eV": 0.0, "states_at_fermi_level_per_eV_per_atom": 0.55, "unenhanced_sommerfeld_coefficient_mJ_per_K2_per_mol_of_atoms": 1.29, "density_g_per_cm3": 13.55, "volume_Å3_per_atom": 13.29, "magnetic_order": "ferromagnetic", "kind_of_order_is_decided_in_this_method": true, "net_moment_μB_per_formula_unit": 14.32, "formation_energy_with_spin_orbit_eV_per_atom": -0.275, "band_gap_with_spin_orbit_eV": 0.0, "states_at_fermi_level_with_spin_orbit_per_eV_per_atom": 0.54, "dimensions_of_bonding": 3, "is_polar": false, "nearest_neighbours_Å": {"Fe–Ni": 2.58, "Fe–Pt": 2.58}, "neighbours": {"Fe1": "1 Ni at 2.58 Å, 7 Pt at 2.62 to 2.73 Å and 4 Fe (2 at 2.67 and 2 at 2.79 Å) [cuboctahedron]", "Fe2": "5 Pt at 2.58 to 2.69 Å, 4 Fe (2 at 2.59 and 2 at 2.67 Å) and 3 Ni (1 at 2.60 and 2 at 2.66 Å) [cuboctahedron]", "Ni": "8 Fe (2 at 2.58, 2 at 2.60 and 4 at 2.66 Å) and 4 Pt at 2.62 Å [cuboctahedron]", "Pt1": "8 Fe (4 at 2.66 and 4 at 2.69 Å) and 4 Pt at 2.73 Å [cuboctahedron]", "Pt2": "8 Fe at 2.58 to 2.73 Å, 2 Ni at 2.62 Å and 2 Pt at 2.73 Å [cuboctahedron]"}, "shortest_distances_of_other_pairs_Å": {"Ni–Ni": 3.8}, "lowest_mixture_of_other_formulas": [{"formula": "FePt", "space_group": "P4/mmm", "share_of_atoms": 0.5, "formation_energy_eV_per_atom": -0.341, "structure_is_from": "the Materials Project"}, {"formula": "Fe2NiPt", "space_group": "P4/mmm", "share_of_atoms": 0.5, "formation_energy_eV_per_atom": -0.246, "structure_is_from": "Alexandria"}], "energy_above_that_mixture_meV_per_atom": 8}, "structure": {"cell": {"a": 8.32, "b": 3.8, "c": 7.551, "beta": 117.05}, "sites": [["Fe", "4i", 0.2486, 0, 0.3643], ["Fe", "4i", 0.2491, 0, 0.8832], ["Ni", "2a", 0, 0, 0], ["Pt", "2c", 0, 0, 0.5], ["Pt", "4i", 0.4945, 0, 0.7576]], "relaxed_in": "r²SCAN", "before_relaxation": {"source": "a calculated one from the Alexandria database", "space_group": "C2/m", "cell": {"a": 8.384, "b": 3.789, "c": 7.564, "beta": 116.69}, "sites": [["Fe", "4i", 0.2484, 0, 0.3675], ["Fe", "4i", 0.2498, 0, 0.8802], ["Ni", "2a", 0, 0, 0], ["Pt", "2c", 0, 0, 0.5], ["Pt", "4i", 0.4982, 0, 0.7596]]}}, "notes_on_the_results": {"notes": ["The relaxed crystal is itself among the listed phases, one from Alexandria."]}, "run_times": {"relaxation_and_ground_state": ["The learned potential PET-OMat, first guess at the structure, which DFT may not use (8 atoms): 9 s on 4 vCPUs (Intel Xeon).", "Our DFT code, r²SCAN single point, 7 runs (8 atoms): from 11 s (98 k-points, spin-polarised) to 29 s (324 k-points, spin-polarised, light settings) on 4 vCPUs (AMD EPYC), summing to 2.5 min.", "Our DFT code, r²SCAN single point, 22 runs (spin-polarised): from 10 s (8 atoms, 384 k-points, light settings) to 35 s (16 atoms, 420 k-points) on 16 vCPUs, summing to 7.8 min.", "Our DFT code, r²SCAN relaxation, 4 runs (spin-polarised): from 27 s (8 atoms, 882 k-points, 4 steps) to 48 s (16 atoms, 192 k-points, 6 steps) on 16 vCPUs (AMD EPYC), summing to 2.4 min.", "Our DFT code, r²SCAN single point (16 atoms, 192 k-points, spin-polarised, light settings): 4.4 min on 32 vCPUs (AMD EPYC).", "Our DFT code, r²SCAN single point with band energies, 2 runs (8 atoms, 882 k-points, bands at 318 k-points, spin-polarised): 31 to 34 s each on 16 vCPUs (AMD EPYC).", "Our DFT code, r²SCAN single point with density of states (8 atoms, 192 k-points, 1,536-point k-mesh for the density of states, spin-polarised): 15 s on 16 vCPUs (AMD EPYC).", "Our DFT code, r²SCAN+SOC single point with density of states (8 atoms, 192 k-points, 1,536-point k-mesh for the density of states): 47 s on 16 vCPUs (AMD EPYC).", "Together these used 5.8 vCPU-hours."]}}